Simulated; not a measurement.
{"formula": "Au4Zn3Ga", "space_group": "I4/mmm", "property": "orbital make-up of the electronic states", "method": {"name": "r²SCAN, with Löwdin's projections of the states", "program": "our DFT code", "known_error": "In our tests on 61 crystals, our DFT code and VASP agreed within 0.05 eV on a centre and 1 point on a share nine times in ten, but another choice of orbitals often changes a share by 10 to 60% of itself, and typically moves a centre by 0.1 eV, or by 0.3 for an early metal's d and 0.7 for a metal's p."}, "notes": ["Our DFT code projects the states on free atoms' orbitals, made orthogonal by Löwdin's method, and our own script averages over energy, so counts and shares are approximate.", "A shell's centre is the mean energy of the middle 80% of its filled states, over all its element's atoms, and its marks are the means around their 10% and 90% points. Its count includes its share of the bonds, so a formally empty shell has one too.", "In our tests against measurement (in arXiv:1505.05245 and arXiv:2007.11150), r²SCAN put the d states of Zn and Cd 1.6 to 3.2 eV too high.", "Energies are from the Fermi level, and states are counted down to −12 eV, or −17 for Zn 3d, Ga 4s and Ga 4p. A shell may have gaps between its marks, so its centre is a mean and needn't be a level. Weight in a distant band can pull a mark far out, and the centre too.", "Densities of states are of both spins, and are converged to about 5%, except beside narrow peaks and in dips. Those at the Fermi level are averaged over about 0.1 eV, so beside a steep edge they take in its tail.", "These states are calculated without spin–orbit coupling, which would split Au 5d."], "caution": "Some of these results are doubtful; see the notes after them.", "values": {"filled_shells": {"Au 5d": {"electrons_per_atom": 9.7, "centre_eV": -5.29, "lower_mark_eV": -7.2, "upper_mark_eV": -3.8}, "Zn 3d": {"electrons_per_atom": 10.0, "centre_eV": -8.05, "lower_mark_eV": -8.4, "upper_mark_eV": -7.0}, "Ga 4s": {"electrons_per_atom": 1.5, "centre_eV": -7.0, "lower_mark_eV": -10.3, "upper_mark_eV": -1.1}, "Ga 4p": {"electrons_per_atom": 2.9, "centre_eV": -4.43, "lower_mark_eV": -8.5, "upper_mark_eV": -0.8}}, "states_at_the_fermi_level_per_eV_per_atom": 0.22, "mean_states_per_eV_per_atom_in_ranges_from_the_fermi_level": {"−1.5 to 0 eV": 0.25, "−0.3 to 0 eV": 0.22, "0 to 0.3 eV": 0.22, "0 to 1.5 eV": 0.26}, "shares_at_the_fermi_level_percent": {"Ga 4p": 17, "Au 5d": 13, "Ga 4s": 7, "Zn 3d": 1, "the rest": 62}, "states_at_the_fermi_level_per_eV_per_atom_of_its_element": {"Au 5d": 0.056, "Zn 3d": 0.004, "Ga 4s": 0.13, "Ga 4p": 0.3}}, "structure": {"cell": {"a": 4.419, "c": 13.009}, "sites": [["Au", "8g", 0, 0.5, 0.1262], ["Zn", "2a", 0, 0, 0], ["Zn", "4e", 0, 0, 0.2484], ["Ga", "2b", 0, 0, 0.5]], "relaxed_in": "r²SCAN", "starting_structure": "a calculated one from the Alexandria database"}, "ground_state": {"method": "r²SCAN", "program": "our DFT code", "energy_above_hull_meV_per_atom": 62, "magnetic_order": "none"}, "notes_on_the_results": {"notes": ["Within 1.5 eV of the Fermi level the density of states, per eV and atom and averaged over about 0.1 eV, is highest (0.32) at the upper end of that range. Within 1.5 eV of the Fermi level it is lowest (0.21) at −0.05 eV.", "The rest of the states lies in shells that aren't named, such as most elements' outer s, or in no orbital, as between the atoms. At the Fermi level it is so large that the named shells are a poor description. Most metals' empty p shells aren't projected on, so their neighbours' counts and shares take in part of that weight."]}, "run_times": {"this_property": ["Our DFT code, r²SCAN single point with density of states (8 atoms, 9×9×9 k-mesh, 16×16×16 k-mesh for the density of states): 18 s on 16 vCPUs (AMD EPYC)."]}}